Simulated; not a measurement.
{"formula": "Sr3MgIr2O9", "space_group": "P-3m1", "property": "Mössbauer parameters", "of": {"nucleus": "193Ir"}, "method": {"name": "r²SCAN", "program": "dft", "known_error": "These runs use the DFT code's usual PAW data, as the ground state did."}, "notes": ["The hyperfine field rests on the calculated magnetic order, leaves out its orbital and dipolar parts, which can be as large, and isn't given as a value. It has hardly been tested at this nucleus, and may be several times off.", "Spin–orbit coupling is left out, which can move the gradients at and beside Ir. In our tests it moved some heavy elements' by next to nothing, and Bi's in Bi₂Se₃ by over half.", "The gradients are those of the magnetic state, whose order, uneven filling of the orbitals or slight distortion can give a site a gradient or an asymmetry that the structure's symmetry forbids.", "The gradient at Ir depends on how its open d shell is filled, which spin–orbit coupling, left out here, can change. In our tests on four salts of Fe with nearly degenerate d orbitals, the splittings were mostly 1.6 to 3 times too large.", "The remaining notes are on the crystal's structure and ground state.", "Without a U, r²SCAN can turn an insulating oxide or halide with moments into a metal.", "The magnetic orders were compared without spin–orbit coupling, which is strong on Ir, and can change which is lowest.", "r²SCAN can give a metal moments that are too large, or that the real one lacks, and can choose the wrong order."], "caution": "The crystal's structure or ground state is in some doubt; see the notes after the results.", "values": {"sites": {"Ir": {"isomer_shift_mm_per_s": -0.13, "quadrupole_splitting_mm_per_s": -0.3, "Vzz_1e21_V_per_m2": -1.95, "asymmetry": 0, "Vzz_axis": "along c", "contact_hyperfine_field_T": null}}}, "structure": {"cell": {"a": 5.58, "c": 6.843}, "sites": [["Sr", "1a", 0, 0, 0], ["Sr", "2d", "1/3", "2/3", 0.3445], ["Mg", "1b", 0, 0, 0.5], ["Ir", "2d", "1/3", "2/3", 0.8324], ["O", "3e", 0.5, 0, 0], ["O", "6i", 0.1708, 0.8292, 0.6721]], "relaxed_in": "r²SCAN", "starting_structure": "a calculated one from the Alexandria database"}, "ground_state": {"method": "r²SCAN", "program": "dft", "energy_above_hull_meV_per_atom": 11, "magnetic_order": "antiferromagnetic"}, "notes_on_the_results": {"notes": ["The parameters are for atoms at rest. Velocities are for the γ ray of 73 keV. The splitting has the sign of eQVzz, for the ground level's tabulated quadrupole moment Q of +751 mb (Stone, IAEA, INDC(NDS)-0833, 2021).", "At Ir, a coarser mesh of k-points changes the quadrupole splitting by 0.02 mm/s.", "At Ir the calculation gives a contact hyperfine field of size 63.4 T.", "By Löwdin's projections in the DFT code, Ir's d orbitals hold 6.77 electrons, and dxy + dx²−y² − (dxz + dyz)/2 − dz² is −0.01, with z along the axis of Vzz. These counts move charge from anions to cations, so they compare only between sites with like neighbours, and to about 0.03 electron. A positive imbalance makes Vzz more positive, but uneven p orbitals, which aren't counted, often outweigh it.", "The isomer shift is against Ir metal, from the density at the nucleus by a straight line that is fitted to the measured shifts of 7 sites. So few sites make the known error itself unsure, and five of them are complex ions, which we calculated in salts of our own choice.", "The remaining notes are on the crystal's structure and ground state.", "The Ir ions lie on a symmetry axis and, by a rough count from the net moment, may have their d level partly filled, and no run started from a Jahn–Teller distortion that alternates from ion to ion. So r²SCAN could have missed a gap that needs such a distortion, or an order of the orbitals or charges.", "Spin–orbit coupling takes the ground state's density of states at the Fermi level from 0.16 to 0.20 per eV per atom.", "By the formula's charges, its Ir has four 5d electrons, and in an octahedron spin–orbit coupling usually leaves such an ion with no moment (J = 0). So the real crystal may well have no moments on Ir, and no order of them. In our tests K₂OsBr₆ and Ba₂YIrO₆ kept their moments even with the coupling, though both are really non-magnetic (Warzanowski et al., doi:10.1103/PhysRevB.108.125120, 2023; and Hammerath et al., arXiv:1707.06027, 2017)."]}, "run_times": {"this_property": ["r²SCAN single point with electric field gradients (30 atoms, 243 k-points, spin-polarised): 91 s on 4 vCPUs (Intel Xeon).", "r²SCAN single point with electric field gradients on a coarser k-mesh as a check (30 atoms, 144 k-points, spin-polarised): 41 s on 4 vCPUs (Intel Xeon).", "r²SCAN single point (30 atoms, 243 k-points, spin-polarised): 32 s on 16 vCPUs (AMD EPYC).", "Together these used 17 vCPU-minutes."]}}